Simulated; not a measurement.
{"formula": "Pd5Ag", "space_group": "Cmmm", "property": "magnetic ordering temperature, exchange couplings and magnons", "method": {"name": "r²SCAN linear response, with a classical Monte Carlo", "program": "The DFT code and UppASD 6.0.2"}, "notes": ["The spins are turned slightly, with all the electrons free to relax, and the energy is mapped on E = −Σ J e·e over pairs of unit vectors, so a positive J favours parallel spins.", "The Curie–Weiss temperature is much rougher than an ordering temperature, and can have the wrong sign where couplings compete.", "A coupling's neighbours are the number of such pairs that an atom of its first site has, on average.", "An element's sites are numbered as they come in the structure."], "caution": "Some of these results are doubtful; see the notes after them.", "values": {"curie_temperature_K": 88, "mean_field_temperature_K": 127, "curie_weiss_temperature_K": 127, "model_keeps_the_order": true, "magnon_bandwidth_meV": 471, "mean_spins_with_what_they_induce_μB": {"Pd1": 0.24, "Pd2": 0.21, "Pd3": 0.19}, "chief_couplings": [{"pair": "Pd2–Pd2", "distance_Å": 2.76, "neighbours": 2, "J_meV": 3.02}, {"pair": "Pd2–Pd3", "distance_Å": 2.78, "neighbours": 4, "J_meV": 3.03}, {"pair": "Pd2–Pd3", "distance_Å": 2.78, "neighbours": 2, "J_meV": 1.95}, {"pair": "Pd3–Pd3", "distance_Å": 2.79, "neighbours": 2, "J_meV": 0.4}, {"pair": "Pd3–Pd3", "distance_Å": 3.97, "neighbours": 1, "J_meV": 1.04}, {"pair": "Pd1–Pd3", "distance_Å": 2.79, "neighbours": 4, "J_meV": 5.16}, {"pair": "Pd1–Pd3", "distance_Å": 4.83, "neighbours": 8, "J_meV": 0.18}, {"pair": "Pd1–Pd3", "distance_Å": 4.83, "neighbours": 8, "J_meV": -0.12}, {"pair": "Pd1–Pd2", "distance_Å": 2.81, "neighbours": 4, "J_meV": 4.4}, {"pair": "Pd1–Pd2", "distance_Å": 5.56, "neighbours": 4, "J_meV": 0.83}, {"pair": "Pd1–Pd2", "distance_Å": 5.56, "neighbours": 4, "J_meV": 0.53}, {"pair": "Pd1–Pd1", "distance_Å": 3.93, "neighbours": 2, "J_meV": 0.7}, {"pair": "Pd1–Pd1", "distance_Å": 3.93, "neighbours": 2, "J_meV": 0.3}]}, "structure": {"cell": {"a": 3.937, "b": 11.882, "c": 3.923}, "sites": [["Pd", "2a", 0, 0, 0], ["Pd", "4i", 0, 0.3315, 0], ["Pd", "4j", 0, 0.167, 0.5], ["Ag", "2c", 0.5, 0, 0.5]], "relaxed_in": "r²SCAN", "starting_structure": "a calculated one from the Alexandria database"}, "ground_state": {"method": "r²SCAN", "program": "dft", "energy_above_hull_meV_per_atom": 11, "magnetic_order": "ferromagnetic", "kind_of_order_is_decided_in_this_method": false}, "notes_on_the_results": {"notes": ["No d or f shell in it has a moment of over 0.25 μB, so the model takes the atoms with the largest moments for its spins. Such moments needn't act as rigid spins, so its temperatures may be far off.", "In this calculation it is a metal.", "All of one atom's couplings add up to: Pd1 +40.9, Pd2 +32.1, Pd3 +28.6 meV. The model fades them out between 12 and 24 Å, and each sum is of the faded ones, though the chief couplings are given whole.", "In the model this order is stable against every small turn, so no spiral, canting or other order lies lower.", "Moments this small change their size as they turn, which the model leaves out, so the temperatures may be wrong by a factor of two or more.", "The magnons are from linear spin-wave theory without anisotropy, and the stiffness D of ħω = Dq² is 159 meV Å², the geometric mean of three principal values that run from 98 to 220. That is an exchange stiffness A of 0.72 pJ/m. But the long waves depend too much on distant couplings for that to be given as a value. The higher magnons would be broadened by the electrons' spin flips. The model holds these small moments at a fixed size, so its magnons may be far off.", "The response is on a k-mesh of 972 points, with a smearing of 0.1 eV.", "A metal's distant couplings converge slowly. In our test on 142 metals of up to 16 atoms, by the force theorem, a k-mesh 1.5 times as fine, with the couplings faded out by 36 Å, changed the mean-field temperature by a median 1%. It changed those stiffnesses and magnon speeds that we would give as values by a median 3%, and one in ten by over 14%, and it reversed the order's stability against small turns in 9 of the metals.", "The remaining notes are on the crystal's structure and ground state.", "The magnetic order is undecided, since the lowest states are too close to rank with confidence. DFT often gives a metal weak moments that the real one lacks, so this one's may not be real."]}, "run_times": {"this_property": ["r²SCAN single point (6 atoms, 200 k-points, spin-polarised, light settings): 20 s on 4 vCPUs (Intel Xeon).", "r²SCAN single point with exchange couplings (6 atoms, 972 k-points, spin-polarised): 14 min on 8 vCPUs (Intel Xeon).", "UppASD, classical Heisenberg Monte Carlo temperature scan with the model's ground state and spin waves (5 spins and 7,906 couplings per cell, supercells of some thousands of spins): 12 min on 4 vCPUs (AMD EPYC).", "Together these used 2.7 vCPU-hours."]}}